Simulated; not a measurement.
{"formula": "NaCd4P3", "space_group": "R-3m", "property": "barrier to an ion's migration", "of": {"ion": "Na", "charge": 1, "mechanism": "vacancy", "path": "the easiest that leads in all three directions"}, "method": {"name": "r²SCAN in a supercell, on paths from nudged elastic bands in the learned potential PET-OMat", "program": "The DFT code, with UPET 0.3.1 and ASE 3.30 for the paths", "known_error": ""}, "notes": ["The barrier is the least energy, above the lowest form of one isolated vacancy, at which the hops that were found join into one network in three directions. The energy to make the vacancy, its binding to other defects, and zero-point motion are left out.", "The potential's own figures and the size corrections come from structures that the learned potential PET-OMat relaxed and DFT didn't. The potential was trained on PBE, and has no notion of charge.", "Each energy has its own size correction, for the strain between the defect and its periodic copies, which the potential finds in a cell of 256 atoms.", "Within one search, any second potential only recalculates the energies, with no atom moved, and its figures aren't given here.", "The search follows a limited number of forms and hops, and can miss a lower path.", "Fixed settings of the search for hops, unless a run says otherwise: BFGS relaxes the defect's forms to 0.015 eV/Å or for 150 steps, whichever comes first. Each hop is first relaxed halfway along, in up to 5 of the roomiest ways past the atoms in between. Only hops that may bear on a barrier, and a few more, get a band, by one of those ways. Another way gets one only if its middle lies below that band's top, so a lower way can be missed. A band starts with 5 to 9 images between its ends, and has springs of 1 eV/Å² and the improved tangent. FIRE moves it to 0.3 eV/Å or for 25 steps, and then, with its top image climbing and looser limits for the others, to 0.04 eV/Å or for 80 steps. A band that passes a resting place is split there. A top image that hasn't settled is then moved on its own, by BFGS. A hop is given up if its ends relax to other places, if over 0.12 eV/Å is left on its top image, or if an atom jumps over 2.2 Å between images. In a larger cell BFGS relaxes each form and saddle to 0.01 eV/Å or for 110 steps, with a saddle kept from moving along its unstable mode, or along its band if none is found. It counts as lost there if its fastest atom's distance to one of its 4 nearest neighbours changes by over 0.3 Å. Any band still running 120 minutes into the search is stopped, and so is any relaxation at 180 minutes.", "Fixed settings of the denser bands in PET-OMat: up to 12 hops that still have no saddle, and may decide the easiest path or the barrier that was asked for, get such bands from two starts, and keep the lower. Those have 7 to 35 images between their ends, whatever number the run has set, and springs of 5 eV/Å². FIRE moves them whole for up to 250 steps, and only then do their top images climb, by BFGS. They are given up 220 minutes into the search, and in this potential the search's other two limits on time are 180 minutes longer than usual.", "Fixed settings of DFT's correction of a hop: it takes up to 10 quasi-Newton steps, which start from the potential's force constants and move no atom over 0.2 Å. They end once the next is predicted to change the energy by under 0.02 eV, or 0.06 after the last that is allowed, and that change is added. A saddle whose first forces reach 0.15 eV/Å (rms) is also tested by a step off it, if any step is left."], "caution": "Some of these results are doubtful; see the notes after them.", "values": {"barrier_in_all_three_directions_eV": 1.59, "hops_calculated_in_DFT": [{"between": "two Na sites", "length_Å": 12.23, "direction": "along ⟨2 −2 1⟩", "saddle_above_the_lowest_form_eV": 1.59}], "neighbours_of_the_moving_ion": {"at_the_limiting_saddle": "3 P at 2.56 to 2.62 Å and 3 Cd at 2.77 Å", "nearest_other_atom_there": "Cd at 3.42 Å", "nearest_P_there_had_they_not_moved": "2.47 to 2.57 Å", "nearest_P_when_it_is_on_its_lattice_site": "6 at 3.12 Å"}, "size_correction_in_the_barrier_eV": 0.03, "by_the_learned_potential_alone": {"barrier_in_all_three_directions_eV": 1.45, "energies_along_the_limiting_hop_without_size_correction_eV": [0.13, 0.04, 0.18, 1.21, 0.97, 0.68, 0.64, 0.75, 1.24, 1.28, 1.18, 1.23, 1.21, 1.4, 1.11, 0.82, 0.8, 0.99, 1.26, 1.19, 1.21, 1.12, 0.74, 0.69, 0.9, 0.98, 1.15, 0.9, 0.79, 0.92, 0.97, 1.43, 0.72, 0.03, 0.03, 0.05, 0.05], "limiting_hop_bows_by_Å": 2.9}}, "structure": {"cell": {"a": 4.346, "c": 33.447}, "sites": [["Na", "3a", 0, 0, 0], ["Cd", "6c", 0, 0, 0.2005], ["Cd", "6c", 0, 0, 0.4018], ["P", "3b", 0, 0, 0.5], ["P", "6c", 0, 0, 0.278]], "relaxed_in": "r²SCAN", "starting_structure": "a calculated one from the Open Quantum Materials Database"}, "ground_state": {"method": "r²SCAN", "program": "dft", "energy_above_hull_meV_per_atom": 0, "magnetic_order": "none"}, "notes_on_the_results": {"notes": ["The supercell has 128 atoms and repeats every 15.0 Å, with the crystal's lattice held. The vacancy is made by removing Na⁺, against a uniform background charge, so no polaron goes with it. PET-MAD was tried first, but didn't reach the saddle of a hop that might decide the barrier.", "In PET-OMat the perfect supercell is slightly unstable: relaxed from small random shifts, its atoms end up to 0.37 Å from their sites, and its energy falls by 3.2 meV per atom, or 0.40 eV in all. The hops are those of the distorted supercell, with one of each kind standing for the rest.", "The potential, which knows no charge, moves atoms of another element by over 0.7 Å, so DFT also started the charged vacancy without that move. The two starts ended differently. At its last step, settled or not, the one without the move lay 0.08 eV above the lowest form in r²SCAN.", "The path passes a resting place that DFT didn't calculate, and that the potential, on a structure that it alone relaxed, puts within 0.04 eV of the lowest form. If DFT had it lower than that form, the barrier would be higher by the difference. The search tries no hop longer than 12.5 Å, and the 1.59 eV hop is nearly that long, so it may have missed a lower path. As the potential relaxes it, the path of the 1.59 eV hop bows 2.9 Å, so there may be other ways between its ends, which weren't followed.", "In the potential, and before any correction for the cell's size, the limiting hop has a resting place on the way, 0.73 eV below the saddle.", "On the potential's vacancy and saddle, r²SCAN found forces of 0.06 eV/Å (rms). Relaxing them in r²SCAN moved atoms by up to 0.10 Å. That took 1 step for the vacancy and 1 step for the saddle.", "Of 3 candidate hops, the potential has a finished band for each. With no correction for the cell's size, it has the limiting hop's top at 1.43 eV. The lowest hops that this calculation left to the potential are one of 4.35 Å along a, with its top at 0.78 eV; one of 11.43 Å along ⟨−1 1 1⟩, at 1.79 eV.", "The easiest path, which crosses the crystal in the ab plane, takes 0.71 eV, by a calculation that rests partly on structures which only the potential PET-MAD relaxed.", "The remaining notes are on the crystal's structure and ground state.", "In r²SCAN, a gap as narrow as this crystal's is often half the real one, or less."]}, "run_times": {"this_property": ["The learned potential PET-MAD, relaxations and nudged elastic bands for a vacancy's hops, then single points of the smaller cell in PET-OMat (127 atoms, at least 2 paths, minima and saddles relaxed again with 255 atoms): 88 min on 16 vCPUs (Intel Xeon).", "The learned potential PET-OMat, relaxations and nudged elastic bands for a vacancy's hops, then single points of the smaller cell in PET-MAD (127 atoms, at least 3 paths, minima and saddles relaxed again with 255 atoms): 2.0 h on 16 vCPUs (AMD EPYC).", "The learned potential PET-OMat, finite-difference Hessian to precondition DFT's steps, 3 runs (127 atoms): 1.7 to 1.9 min each on 4 vCPUs (AMD EPYC), summing to 5.4 min.", "r²SCAN single point, 8 runs (127 atoms, 4 k-points, charged cell): 36 s to 2.0 min each on 16 vCPUs, summing to 11 min.", "Together these used 59 vCPU-hours."]}}